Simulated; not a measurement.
{"material": "amorphous Ga₂Ge₂O₇ on monolayer WSe₂", "family": "amorphous insulators on monolayer channels", "design": {"channel": "WSe2", "host": "Ga", "guest": "Ge", "share": 0.5, "nitrogen": 0}, "what": "one periodic stack of amorphous Ga₂Ge₂O₇ and monolayer WSe₂, with two interfaces", "formula": "Ga26W12Ge26H8O95Se24", "method": "A stack is periodic, with one perfect trigonal prismatic sheet of 12 formula units between the two faces of a film of the insulator. The film was melted and quenched alone by the learned potential PET-MAD, with every mass set to 25 u, and four hydrogens on each face, which extra anions balance (two H₂O in an oxide). Restraints kept it within 21 Å, the anions apart, and each hydrogen on an anion near its face. That potential, with D3's dispersion, laid the sheet on the film and set the stack's height. Then r²SCAN+rVV10 relaxed its atoms for up to about eight steps at Γ, and r²SCAN at one other k-point lined up the sheet and the film's middle by the potentials at their atoms. The insulator's edges are medians over 6 cells of the glass alone, which PET-MAD quenched and r²SCAN relaxed. They are from PBE0 with 1/ε∞ of exact exchange, in one snapshot of PET-MAD's zero-point and 300 K vibrations. The sheet is cut from the 2H crystal, as r²SCAN+rVV10 relaxes that. Its edges are the free sheet's in HSE06, each moved as spin–orbit coupling moves r²SCAN's. The code is our DFT code, but for the crystal, the spin–orbit shifts and the glass's ε∞, which are VASP's.", "check_against_measurements": {"summary": "This method failed its check, against 20 barriers for holes by photoemission on MoS₂ and WS₂ of one or more layers. A change of insulator was 1.31 eV off (root mean square), where 0.5 was allowed and predicting no change gives 1.28. The values were 1.0 eV off, and the worst, one each of TiO₂ and ZnO, 2.5 eV. Three changes of channel on silica were 0.95 eV off, against 0.57. Six conduction edges by internal photoemission were from 0.4 eV too low to 1.4 eV too high. These figures are from before hydrogen was tethered to the anions in the melt. The channel's gap, which the barrier for electrons subtracts, is unchecked, as are the density, the permittivity and the bonds.", "properties": {}}, "caveats": ["The barriers rest on the dipoles of the film's faces, which the potential and the assumed amount of hydrogen set, and the standard errors leave that out. The potential feels no long-range field, and nothing keeps a film unpolarised. So a stack's barriers are for the film's middle, between faces whose own can differ by 2 eV. An insulator that is grown on a sheet may meet it quite differently, and its screening of the sheet's gap isn't included.", "A stack has a gap if r²SCAN gives it over 0.3 eV at its one k-point. The others are averaged in, and the mean is unsound if they are the majority.", "By our own rule, a cell is partly crystallised if its cations' strongest Bragg peak is over half a perfect crystal's. Glassy ones have 0.15 to 0.4 of it, and some lie between.", "The hybrid's gaps of these glasses can miss those of real films by about 2 eV either way. Silica's is 9.9 eV against a measured 8.9 (Afanas'ev and Stesmans, 2000).", "The quick quench leaves defects in some films, such as molecules of water, or silicon with under four anions."], "this_stack": {"electron_barrier_ev": 0.056, "hole_barrier_ev": 3.883, "r2scan_gap_at_one_k_point_ev": 1.781}, "mean_of_all_stacks": {"electron_barrier_ev": -0.627, "hole_barrier_ev": 4.566, "percent_with_a_gap": 93.75}, "partly_crystallised": false, "strongest_bragg_peak_of_the_cations": 0.149, "closest_pair_across_without_hydrogen": {"atoms": "Se–Ga", "angstrom": 2.66}, "hydrogens_on_no_anion": 0, "oxygens_with_two_or_more_hydrogens": 1, "quench_ps": 14.4, "structure_from_learned_potential": {"lattice_angstrom": [[11.424, 0.0, 0.0], [-5.712, 9.894, 0.0], [0.0, 0.0, 27.302]], "sites_fractional": [["W", 0.1672, 0.6865, 0.0531], ["Se", 0.832, 0.3509, 0.9928], ["Se", 0.8344, 0.3523, 0.1144], ["W", 0.3326, 0.0182, 0.0547], ["Se", 0.9994, 0.6851, 0.9927], ["Se", 0.0007, 0.6847, 0.1145], ["W", 0.1659, 0.1839, 0.0537], ["Se", 0.8334, 0.8514, 0.9931], ["Se", 0.8337, 0.8517, 0.1157], ["W", 0.3347, 0.5184, 0.053], ["Se", 0.9997, 0.1837, 0.9925], ["Se", 0.0, 0.1862, 0.1145], ["W", 0.4998, 0.8517, 0.0541], ["Se", 0.1676, 0.5186, 0.9923], ["Se", 0.1672, 0.5191, 0.1122], ["W", 0.5, 0.3529, 0.055], ["Se", 0.1674, 0.0178, 0.993], ["Se", 0.1657, 0.0182, 0.1152], ["W", 0.6669, 0.6851, 0.0543], ["Se", 0.3339, 0.3506, 0.9928], ["Se", 0.3314, 0.3514, 0.1147], ["W", 0.8334, 0.0179, 0.0541], ["Se", 0.5012, 0.6861, 0.9927], ["Se", 0.4994, 0.6847, 0.1147], ["W", 0.6673, 0.1854, 0.0547], ["Se", 0.3344, 0.8535, 0.9933], ["Se", 0.3327, 0.851, 0.1151], ["W", 0.8328, 0.5182, 0.0538], ["Se", 0.501, 0.1869, 0.9953], ["Se", 0.4998, 0.185, 0.1158], ["W", 0.9999, 0.8518, 0.054], ["Se", 0.6657, 0.518, 0.9934], ["Se", 0.6674, 0.5191, 0.1154], ["W", 0.9992, 0.3508, 0.0529], ["Se", 0.6664, 0.0185, 0.9934], ["Se", 0.6666, 0.0178, 0.1152], ["O", 0.6175, 0.7189, 0.7149], ["O", 0.4992, 0.8684, 0.5461], ["Ge", 0.6903, 0.2937, 0.7133], ["Ga", 0.8477, 0.4329, 0.3972], ["O", 0.4123, 0.0531, 0.5102], ["O", 0.6283, 0.3842, 0.4608], ["Ga", 0.5109, 0.9199, 0.3047], ["Ga", 0.5841, 0.7009, 0.7833], ["Ga", 0.509, 0.7098, 0.6624], ["Ga", 0.2936, 0.9, 0.7579], ["Ge", 0.8625, 0.9055, 0.8054], ["O", 0.966, 0.5882, 0.6059], ["O", 0.6816, 0.0984, 0.3035], ["Ga", 0.5071, 0.0144, 0.672], ["O", 0.2021, 0.1326, 0.5268], ["O", 0.2322, 0.3731, 0.5762], ["O", 0.4094, 0.0598, 0.9023], ["O", 0.6801, 0.3185, 0.3701], ["O", 0.9224, 0.6099, 0.388], ["O", 0.1749, 0.3228, 0.859], ["O", 0.379, 0.0356, 0.8009], ["Ga", 0.9625, 0.7939, 0.7154], ["O", 0.4939, 0.4005, 0.8508], ["Ge", 0.6407, 0.2512, 0.6034], ["O", 0.6738, 0.5902, 0.7809], ["O", 0.2857, 0.0399, 0.2256], ["O", 0.6687, 0.0879, 0.4811], ["Ge", 0.0189, 0.7374, 0.4298], ["Ge", 0.8369, 0.0988, 0.3125], ["Ga", 0.0588, 0.7668, 0.5996], ["O", 0.9005, 0.7593, 0.29], ["O", 0.9593, 0.1953, 0.7228], ["Ge", 0.6635, 0.5858, 0.7115], ["O", 0.3119, 0.6173, 0.5915], ["O", 0.6285, 0.121, 0.7172], ["O", 0.3402, 0.9813, 0.6977], ["O", 0.6287, 0.3375, 0.765], ["Ge", 0.9759, 0.3933, 0.2657], ["O", 0.0151, 0.8668, 0.5613], ["O", 0.13, 0.7235, 0.471], ["O", 0.8702, 0.863, 0.7449], ["O", 0.0644, 0.8487, 0.6604], ["Ga", 0.9624, 0.3337, 0.7548], ["O", 0.6362, 0.6697, 0.3263], ["O", 0.9252, 0.2333, 0.539], ["O", 0.4207, 0.8531, 0.4494], ["O", 0.2437, 0.0941, 0.3225], ["Ga", 0.3325, 0.6337, 0.2597], ["O", 0.9798, 0.9826, 0.4764], ["O", 0.8783, 0.3378, 0.4487], ["Ge", 0.1514, 0.1751, 0.4732], ["Ge", 0.2345, 0.6174, 0.7354], ["O", 0.0184, 0.4204, 0.204], ["Ge", 0.3519, 0.4291, 0.414], ["Ga", 0.1475, 0.4664, 0.853], ["O", 0.4368, 0.3682, 0.3805], ["O", 0.2939, 0.3486, 0.4707], ["Ge", 0.2916, 0.0145, 0.8547], ["O", 0.2767, 0.2966, 0.779], ["Ga", 0.1762, 0.194, 0.5846], ["O", 0.9641, 0.2377, 0.2812], ["O", 0.4005, 0.1101, 0.4104], ["O", 0.1228, 0.8748, 0.3919], ["O", 0.7178, 0.5621, 0.5495], ["O", 0.3378, 0.7672, 0.7655], ["Ge", 0.8938, 0.4534, 0.8423], ["O", 0.0386, 0.397, 0.6389], ["O", 0.4145, 0.5563, 0.7809], ["O", 0.8534, 0.8562, 0.3837], ["O", 0.1299, 0.076, 0.7121], ["Ga", 0.9452, 0.017, 0.4129], ["O", 0.8235, 0.6247, 0.6948], ["Ge", 0.2438, 0.0438, 0.3832], ["O", 0.2923, 0.5077, 0.2134], ["Ge", 0.2651, 0.7037, 0.4508], ["Ga", 0.3567, 0.4292, 0.8337], ["Ga", 0.2222, 0.4651, 0.6324], ["O", 0.519, 0.2299, 0.275], ["O", 0.1239, 0.6356, 0.6977], ["Ge", 0.9073, 0.837, 0.5133], ["Ga", 0.2138, 0.0155, 0.6705], ["Ga", 0.3557, 0.4178, 0.7278], ["O", 0.8142, 0.9474, 0.2899], ["O", 0.1373, 0.4765, 0.7766], ["O", 0.4549, 0.6067, 0.4146], ["O", 0.2408, 0.5622, 0.4829], ["O", 0.9913, 0.4157, 0.3651], ["Ge", 0.8046, 0.2389, 0.5027], ["Ge", 0.1795, 0.5279, 0.3526], ["O", 0.495, 0.0857, 0.6129], ["O", 0.0182, 0.1448, 0.6245], ["O", 0.0141, 0.1987, 0.457], ["Ga", 0.3683, 0.7992, 0.5916], ["Ge", 0.6309, 0.4362, 0.8141], ["O", 0.3285, 0.5644, 0.871], ["O", 0.8907, 0.7168, 0.4701], ["Ge", 0.0744, 0.1789, 0.6881], ["O", 0.1517, 0.1187, 0.4108], ["O", 0.1799, 0.8336, 0.8614], ["Ga", 0.9996, 0.2968, 0.409], ["Ge", 0.4995, 0.9678, 0.4977], ["O", 0.5099, 0.4463, 0.6978], ["O", 0.5253, 0.2921, 0.5681], ["O", 0.2509, 0.8648, 0.5903], ["Ga", 0.6721, 0.263, 0.3047], ["Ga", 0.1351, 0.1731, 0.8195], ["O", 0.0221, 0.4887, 0.8848], ["O", 0.1372, 0.5344, 0.289], ["Ga", 0.5258, 0.2888, 0.4075], ["O", 0.2289, 0.6709, 0.3873], ["O", 0.192, 0.0857, 0.8594], ["Ga", 0.9767, 0.514, 0.6613], ["O", 0.7464, 0.3299, 0.5414], ["O", 0.4395, 0.8209, 0.8804], ["Ge", 0.5119, 0.6872, 0.3576], ["Ge", 0.3628, 0.0849, 0.2836], ["O", 0.8945, 0.126, 0.3745], ["O", 0.9187, 0.8135, 0.8428], ["O", 0.4702, 0.8448, 0.6521], ["Ga", 0.3473, 0.0565, 0.5694], ["O", 0.872, 0.3946, 0.7133], ["O", 0.1038, 0.8379, 0.7639], ["O", 0.3562, 0.5869, 0.3236], ["Ge", 0.0364, 0.7699, 0.8234], ["O", 0.5615, 0.856, 0.357], ["O", 0.3849, 0.9665, 0.316], ["Ga", 0.3199, 0.5205, 0.532], ["O", 0.7399, 0.4376, 0.8604], ["O", 0.2686, 0.1194, 0.6153], ["O", 0.4526, 0.8065, 0.252], ["O", 0.9542, 0.0766, 0.8156], ["O", 0.3325, 0.5772, 0.6913], ["O", 0.5958, 0.6605, 0.6195], ["O", 0.6899, 0.8438, 0.8198], ["O", 0.657, 0.3471, 0.6572], ["O", 0.7512, 0.1907, 0.6218], ["O", 0.8305, 0.3959, 0.2787], ["O", 0.4921, 0.5662, 0.5212], ["O", 0.228, 0.3327, 0.6768], ["O", 0.7516, 0.8138, 0.5342], ["O", 0.1923, 0.3964, 0.3854], ["Ge", 0.6381, 0.4024, 0.5231], ["O", 0.9647, 0.6011, 0.8059], ["O", 0.8708, 0.311, 0.8111], ["Ge", 0.6321, 0.6555, 0.5575], ["Ga", 0.9216, 0.2396, 0.6049], ["Ge", 0.8028, 0.8085, 0.3236], ["H", 0.1902, 0.9797, 0.2304], ["H", 0.9163, 0.6986, 0.31], ["H", 0.1122, 0.4408, 0.2012], ["H", 0.363, 0.538, 0.1891], ["H", 0.4799, 0.1522, 0.8972], ["H", 0.3586, 0.8275, 0.8781], ["H", 0.5077, 0.8964, 0.8621], ["H", 0.3822, 0.6649, 0.8693]]}, "structure_after_r2scan": {"lattice_angstrom": [[11.424, 0.0, 0.0], [-5.712, 9.894, 0.0], [0.0, 0.0, 27.302]], "sites_fractional": [["W", 0.1631, 0.675, 0.0465], ["Se", 0.8266, 0.3385, 0.9869], ["Se", 0.8315, 0.3408, 0.1096], ["W", 0.3301, 0.0066, 0.0487], ["Se", 0.9949, 0.6742, 0.9862], ["Se", 0.9982, 0.6739, 0.1088], ["W", 0.1638, 0.174, 0.0477], ["Se", 0.8308, 0.8409, 0.9867], ["Se", 0.831, 0.8408, 0.1093], ["W", 0.332, 0.5063, 0.0463], ["Se", 0.9961, 0.1715, 0.9862], ["Se", 0.9968, 0.1743, 0.109], ["W", 0.496, 0.84, 0.0478], ["Se", 0.162, 0.5039, 0.9857], ["Se", 0.1636, 0.5071, 0.106], ["W", 0.4975, 0.3424, 0.0488], ["Se", 0.1645, 0.0069, 0.9871], ["Se", 0.1633, 0.0075, 0.1094], ["W", 0.6647, 0.6742, 0.048], ["Se", 0.3317, 0.3388, 0.986], ["Se", 0.3295, 0.3413, 0.109], ["W", 0.8301, 0.0068, 0.0481], ["Se", 0.4995, 0.6753, 0.9862], ["Se", 0.4964, 0.673, 0.1084], ["W", 0.6643, 0.174, 0.0491], ["Se", 0.3306, 0.8419, 0.9866], ["Se", 0.3287, 0.8384, 0.1092], ["W", 0.8303, 0.5068, 0.048], ["Se", 0.4985, 0.1761, 0.9892], ["Se", 0.4968, 0.1743, 0.1101], ["W", 0.9971, 0.8407, 0.048], ["Se", 0.6637, 0.5073, 0.9868], ["Se", 0.665, 0.5084, 0.1097], ["W", 0.994, 0.3378, 0.047], ["Se", 0.6634, 0.0077, 0.9871], ["Se", 0.6631, 0.0057, 0.1096], ["O", 0.6055, 0.7262, 0.7161], ["O", 0.4763, 0.8614, 0.5457], ["Ge", 0.677, 0.3007, 0.7133], ["Ga", 0.8627, 0.4273, 0.4016], ["O", 0.3896, 0.0456, 0.5102], ["O", 0.6441, 0.3867, 0.4599], ["Ga", 0.5302, 0.9264, 0.3124], ["Ga", 0.5753, 0.7111, 0.7845], ["Ga", 0.4993, 0.7156, 0.6631], ["Ga", 0.2747, 0.9017, 0.7564], ["Ge", 0.8583, 0.915, 0.8053], ["O", 0.9455, 0.5958, 0.6048], ["O", 0.7045, 0.1008, 0.3101], ["Ga", 0.4939, 0.0189, 0.6724], ["O", 0.2028, 0.1347, 0.5275], ["O", 0.2218, 0.3755, 0.5774], ["O", 0.4061, 0.0289, 0.8959], ["O", 0.6986, 0.3121, 0.3725], ["O", 0.9216, 0.602, 0.3932], ["O", 0.1739, 0.3346, 0.8694], ["O", 0.3504, 0.0431, 0.797], ["Ga", 0.9435, 0.7984, 0.7143], ["O", 0.4889, 0.421, 0.8521], ["Ge", 0.6274, 0.2518, 0.604], ["O", 0.6644, 0.6007, 0.7816], ["O", 0.3019, 0.029, 0.2315], ["O", 0.6497, 0.0882, 0.4826], ["Ge", 0.0213, 0.7354, 0.4321], ["Ge", 0.8603, 0.1037, 0.3202], ["Ga", 0.0418, 0.7749, 0.5992], ["O", 0.9237, 0.7637, 0.2853], ["O", 0.9336, 0.1878, 0.7199], ["Ge", 0.6436, 0.587, 0.713], ["O", 0.293, 0.6207, 0.5923], ["O", 0.6094, 0.1271, 0.7189], ["O", 0.3233, 0.9791, 0.6955], ["O", 0.6216, 0.3535, 0.7639], ["Ge", 0.9953, 0.3903, 0.2673], ["O", 0.0065, 0.8834, 0.561], ["O", 0.1225, 0.7022, 0.4722], ["O", 0.8622, 0.8794, 0.7439], ["O", 0.0436, 0.8581, 0.659], ["Ga", 0.9531, 0.3361, 0.7514], ["O", 0.6582, 0.6759, 0.3221], ["O", 0.8999, 0.2075, 0.5427], ["O", 0.413, 0.8565, 0.4483], ["O", 0.2561, 0.0918, 0.3273], ["Ga", 0.3511, 0.6415, 0.2619], ["O", 0.9298, 0.9963, 0.4802], ["O", 0.88, 0.3239, 0.4531], ["Ge", 0.1968, 0.2028, 0.4718], ["Ge", 0.2166, 0.6229, 0.7299], ["O", 0.0293, 0.4092, 0.2052], ["Ge", 0.3866, 0.4308, 0.4059], ["Ga", 0.1445, 0.4691, 0.889], ["O", 0.4727, 0.3752, 0.3698], ["O", 0.3588, 0.3405, 0.461], ["Ge", 0.2798, 0.012, 0.8548], ["O", 0.2632, 0.3079, 0.7858], ["Ga", 0.1598, 0.1938, 0.5836], ["O", 0.9891, 0.2424, 0.29], ["O", 0.4107, 0.1169, 0.4156], ["O", 0.1446, 0.8646, 0.395], ["O", 0.7109, 0.5599, 0.5494], ["O", 0.3188, 0.7694, 0.7621], ["Ge", 0.8866, 0.4503, 0.8411], ["O", 0.0239, 0.4017, 0.6362], ["O", 0.4038, 0.5703, 0.7835], ["O", 0.8832, 0.8452, 0.3813], ["O", 0.1246, 0.0832, 0.714], ["Ga", 0.9497, 0.9965, 0.4156], ["O", 0.8042, 0.629, 0.695], ["Ge", 0.256, 0.036, 0.3871], ["O", 0.3039, 0.5235, 0.2129], ["Ge", 0.2659, 0.6993, 0.4498], ["Ga", 0.347, 0.4478, 0.8373], ["Ga", 0.2082, 0.4655, 0.6339], ["O", 0.5358, 0.2271, 0.2784], ["O", 0.1138, 0.6489, 0.6904], ["Ge", 0.8943, 0.8526, 0.5139], ["Ga", 0.1998, 0.0192, 0.6704], ["Ga", 0.3321, 0.4265, 0.733], ["O", 0.844, 0.9577, 0.2947], ["O", 0.1317, 0.4679, 0.7602], ["O", 0.4883, 0.6065, 0.413], ["O", 0.2534, 0.5588, 0.479], ["O", 0.0147, 0.4146, 0.3748], ["Ge", 0.7911, 0.2296, 0.5058], ["Ge", 0.1973, 0.5195, 0.3549], ["O", 0.481, 0.0864, 0.6119], ["O", 0.0076, 0.1461, 0.6257], ["O", 0.0869, 0.2642, 0.4726], ["Ga", 0.3515, 0.8043, 0.5935], ["Ge", 0.6221, 0.4467, 0.8153], ["O", 0.3245, 0.5821, 0.8762], ["O", 0.9045, 0.7435, 0.4708], ["Ge", 0.0604, 0.1785, 0.6902], ["O", 0.1489, 0.0937, 0.4189], ["O", 0.1639, 0.8337, 0.8592], ["Ga", 0.0177, 0.2952, 0.4194], ["Ge", 0.482, 0.966, 0.4983], ["O", 0.4865, 0.4504, 0.7022], ["O", 0.5154, 0.2909, 0.5655], ["O", 0.2337, 0.8693, 0.5912], ["Ga", 0.6913, 0.2631, 0.3069], ["Ga", 0.1343, 0.1837, 0.8296], ["O", 0.9956, 0.4815, 0.8906], ["O", 0.152, 0.5293, 0.2925], ["Ga", 0.5436, 0.2906, 0.406], ["O", 0.2462, 0.6678, 0.3863], ["O", 0.2028, 0.1037, 0.8685], ["Ga", 0.9615, 0.5184, 0.6588], ["O", 0.7413, 0.3298, 0.5436], ["O", 0.4864, 0.8377, 0.883], ["Ge", 0.5365, 0.6905, 0.3565], ["Ge", 0.3785, 0.0842, 0.2888], ["O", 0.9175, 0.1251, 0.3835], ["O", 0.905, 0.8114, 0.8404], ["O", 0.4625, 0.8517, 0.6514], ["Ga", 0.3316, 0.0627, 0.5691], ["O", 0.8585, 0.3987, 0.7111], ["O", 0.0834, 0.8334, 0.7613], ["O", 0.3784, 0.5894, 0.3243], ["Ge", 0.022, 0.7664, 0.8214], ["O", 0.5879, 0.8593, 0.3616], ["O", 0.4078, 0.9768, 0.3259], ["Ga", 0.3128, 0.5316, 0.5365], ["O", 0.7344, 0.4422, 0.8584], ["O", 0.2567, 0.1265, 0.6161], ["O", 0.4701, 0.816, 0.2593], ["O", 0.9554, 0.0837, 0.8198], ["O", 0.3243, 0.5862, 0.6887], ["O", 0.5847, 0.6575, 0.6227], ["O", 0.686, 0.8552, 0.8201], ["O", 0.6375, 0.3488, 0.6568], ["O", 0.7373, 0.1938, 0.6258], ["O", 0.8521, 0.3956, 0.2829], ["O", 0.4784, 0.5567, 0.5265], ["O", 0.2093, 0.3377, 0.6807], ["O", 0.7343, 0.8062, 0.5376], ["O", 0.2205, 0.391, 0.3843], ["Ge", 0.6347, 0.4016, 0.5221], ["O", 0.9643, 0.5991, 0.8053], ["O", 0.863, 0.3114, 0.8082], ["Ge", 0.6214, 0.6475, 0.5611], ["Ga", 0.9055, 0.2347, 0.608], ["Ge", 0.8269, 0.8087, 0.3213], ["H", 0.2052, 0.973, 0.2352], ["H", 0.9292, 0.6902, 0.3005], ["H", 0.1266, 0.4432, 0.2008], ["H", 0.368, 0.5569, 0.1863], ["H", 0.4765, 0.1222, 0.8992], ["H", 0.4572, 0.9046, 0.8847], ["H", 0.5704, 0.8761, 0.8646], ["H", 0.38, 0.6838, 0.876]]}, "definitions": "The barrier for holes is the channel's valence edge less the insulator's, and that for electrons is the insulator's conduction edge less the channel's. By our own rule, the glass's valence edge passes over one filled level for every 20 anions, which in oxides usually puts it 0.2 to 0.7 eV under the highest, and with nitrogen can put it further. Its conduction edge passes over up to as many empty levels that are spread over fewer than ten atoms.", "run_times": ["r²SCAN and HSE06 on the channel in our DFT code, 2 runs (3 to 12 atoms): 24 to 45 s each on 16 vCPUs (AMD EPYC, Intel Xeon).", "melt, quench and vibrations of the glass with PET-MAD, 6 runs (121 atoms): 2,580 to 3,208 s each on 4 vCPUs (AMD EPYC).", "r²SCAN relaxation of the glass in our DFT code, 6 runs (121 atoms): 182 to 1,149 s each on 16 vCPUs (AMD EPYC, Intel Xeon).", "levels of the glass in our DFT code, once with HSE06 and twice with dielectric-dependent PBE0, 6 runs (121 atoms): 630 to 1,525 s each on 16 vCPUs (AMD EPYC, Intel Xeon).", "melt and quench of the film with PET-MAD, 16 runs (155 atoms): 2,557 to 3,363 s each on 4 vCPUs (AMD EPYC).", "relaxation of the sheet on the film with PET-MAD and D3, 16 runs (191 atoms): 334 to 988 s each on 4 vCPUs (AMD EPYC).", "r²SCAN+rVV10 relaxation of the stack in our DFT code, 16 runs (191 atoms): 135 to 217 s each on 16 vCPUs (AMD EPYC, Intel Xeon)."]}